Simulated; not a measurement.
{"formula": "Rb2UO2Cl4·2H2O", "space_group": "P-1", "property": "relaxed structure and formation energy", "method": {"name": "r²SCAN", "program": "dft", "known_error": "On compounds of Pa to Cm in our tests, with or without rVV10, it missed over 50 measured formation enthalpies by 0.07 to 0.08 eV per atom and 147 volumes by 2.2% on average."}, "notes": ["The values with spin–orbit coupling rest on a further run, with no atom moved. All the others leave it out. With Pa to Cm we haven't tested the coupling's effect on the formation energy, which can differ much between functionals.", "The hull is built from a list of measured and predicted phases of these elements, in the same method. Most of those were relaxed by a learned potential and then loosely by DFT, which in a few left the potential's cell as it was.", "In our tests the cohesive energies of Th to Cm missed by up to 1 eV per atom.", "The formation energy leaves out zero-point energy, which matters with so much hydrogen.", "A label such as O1 counts that element's sites, in the structure's order.", "Our list of phases has no other structure of this formula, so none was compared.", "Uranium has no stable isotope, so this crystal is radioactive.", "Where empty 5f levels set the gap, that in r²SCAN can be far narrower than a hybrid functional's, and we haven't tested it against measurement.", "With spin–orbit coupling a gap in r²SCAN is usually too narrow, so it needn't be nearer the real one than the gap without."], "values": {"formation_energy_eV_per_atom": -1.929, "energy_above_hull_meV_per_atom": 0, "cohesive_energy_eV_per_atom": 4.12, "band_gap_eV": 2.6, "gap_is_direct": true, "least_direct_gap_eV": 2.6, "density_g_per_cm3": 3.44, "volume_Å3_per_atom": 19.94, "magnetic_order": "none", "formation_energy_with_spin_orbit_eV_per_atom": -1.935, "band_gap_with_spin_orbit_eV": 2.34, "least_direct_gap_with_spin_orbit_eV": 2.36, "dimensions_of_bonding": 3, "is_polar": false, "nearest_neighbours_Å": {"O–H": 0.97, "U–O": 1.78, "H–Cl": 2.38, "Rb–O": 2.89}, "neighbours": {"Rb": "4 O at 2.89 to 3.04 Å and 5 Cl at 3.39 to 3.63 Å [1 more Cl at 4.25 Å]", "U": "2 O at 1.78 Å (180° apart) and 4 Cl (2 at 2.67 and 2 at 2.68 Å) [UO₂Cl₄ octahedron, uneven bonds]", "O1": "1 U at 1.78 Å and 2 Rb at 3.01 and 3.04 Å", "O2": "2 H at 0.97 Å (104° apart) and 2 Rb at 2.89 and 2.96 Å (Rb–O–Rb 99°)", "H1 and H2": "1 O at 0.97 Å, facing 1 Cl at 2.38 to 2.41 Å (O–H···Cl 161 to 167°)", "Cl1": "1 H at 2.41 Å (bonded to another atom), 1 U at 2.67 Å and 3 Rb (1 at 3.42, 1 at 3.56 and 1 at 3.63 Å)", "Cl2": "1 H at 2.38 Å (bonded to another atom), 1 U at 2.68 Å and 2 Rb at 3.39 and 3.45 Å"}, "lowest_mixture_of_other_formulas": [{"formula": "Rb2UO2Cl4", "space_group": "C2/m", "share_of_atoms": 0.6, "formation_energy_eV_per_atom": -2.519, "structure_is_by_analogy": true}, {"formula": "H2O", "space_group": "Cmc2_1", "share_of_atoms": 0.4, "formation_energy_eV_per_atom": -1.045, "structure_is_from": "the Materials Project"}], "energy_above_that_mixture_meV_per_atom": 0}, "structure": {"cell": {"a": 6.834, "b": 6.916, "c": 7.444, "alpha": 91.94, "beta": 100.98, "gamma": 118.91}, "sites": [["Rb", "2i", 0.4301, 0.7588, 0.2571], ["U", "1a", 0, 0, 0], ["O", "2i", 0.2497, 0.9836, 0.9882], ["O", "2i", 0.2502, 0.7701, 0.5767], ["H", "2i", 0.1017, 0.7586, 0.5691], ["H", "2i", 0.2536, 0.6684, 0.6615], ["Cl", "2i", 0.1692, 0.3831, 0.8588], ["Cl", "2i", 0.2074, 0.2236, 0.3431]], "relaxed_in": "r²SCAN", "before_relaxation": {"source": "a measured one from the Crystallography Open Database", "space_group": "P-1", "cell": {"a": 6.75, "b": 6.899, "c": 7.423, "alpha": 92.19, "beta": 101.67, "gamma": 118.81}, "sites": [["Rb", "2i", 0.4313, 0.753, 0.2587], ["U", "1a", 0, 0, 0], ["O", "2i", 0.2549, 0.9883, 0.9925], ["O", "2i", 0.2592, 0.7735, 0.5777], ["H", "2i", 0.16, 0.764, 0.578], ["H", "2i", 0.261, 0.692, 0.632], ["Cl", "2i", 0.1659, 0.3818, 0.8593], ["Cl", "2i", 0.2084, 0.2275, 0.3449]]}}, "measured": ["Measured at 100 K: a = 6.750 Å, b = 6.899 Å, c = 7.423 Å, α = 92.19°, β = 101.67° and γ = 118.81° (Inorganic Chemistry, 2013; COD 4336997). The relaxed volume is 2.1% larger. In the measured cell, the relaxed fractional coordinates put every atom but H within 0.06 Å of its measured place, and every H within 0.37 Å. A measured place of H is often rough, above all where it was found with X-rays, which hardly see H and put it too near the atom that it is bonded to."], "notes_on_the_results": {"notes": ["DFT reaches this structure both by itself and after a learned potential has taken the relaxation's first steps. No distortion of lower symmetry was looked for, except any that an order of spins or orbitals brings, so the crystal may be unstable against one.", "The formation energy is relative to bcc Rb, α-U, O₂ molecules, H₂ molecules and Cl₂ molecules.", "No moments survive from a start with parallel spins.", "The band gap is direct, at Γ. The conduction bands are as low at the zone-boundary point k = (0, 0.5, −0.5), to within 0.01 eV. Here k is in the reciprocal axes of the conventional cell."]}, "run_times": {"relaxation_and_ground_state": ["r²SCAN single point, 3 runs (15 atoms): from 11 s (140 k-points) to 20 s (48 k-points, spin-polarised) on 16 vCPUs (AMD EPYC), summing to 49 s.", "r²SCAN single point (15 atoms, 3×3×3 k-mesh): 6 s on 4 vCPUs (AMD EPYC).", "r²SCAN relaxation, 2 runs (15 atoms): 34 s (3×3×3 k-mesh, 10 steps) and 56 s (48 k-points, 11 steps) on 16 vCPUs (AMD EPYC).", "r²SCAN single point with band energies, 2 runs (15 atoms, 48 k-points): 7 s (bands at 30 k-points) and 10 s (bands at 125 k-points) on 16 vCPUs (AMD EPYC).", "r²SCAN+SOC single point with band energies, 2 runs (15 atoms, 3×3×3 k-mesh): 30 s (bands at 14 k-points) and 3.5 min (with a search for the band edges over many further k-points) on 16 vCPUs (AMD EPYC).", "Together these used 1.8 vCPU-hours."]}}